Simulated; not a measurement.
{"fragment": "AlH2(iPr-amd)", "formula": "AlC8H19N2", "abbreviations": {"iPr-amd": "N,N'-diisopropylacetamidinate, C8H17N2"}, "face": "Co(0001)", "about": "Part of a network of reactions for the thermal atomic layer deposition of Co on itself. The slab was cut from the crystal at rev-vdW-DF2's lattice (a = 2.478, c = 4.003 Å), and is 6.0 Å thick, with its lowest 50% of atoms held. It's a magnet in rev-vdW-DF2, with up to 1.7 μB on an atom, and the learned potentials that proposed its structures take no spin. In rev-vdW-DF2's tests of this slab with Cl, CO and an adatom, a finer k-mesh than the energies' moved an energy of adsorption by up to 0.02 eV (1.2%), a wider cell (where the site was the same) by 0.01 eV (0.7%), and more held layers by 0.02 eV (0.9%), where the percentages are of those energies' mean size. r²SCAN+rVV10 makes the clean slab a stronger magnet than rev-vdW-DF2 does (1.80 μB an atom against 1.67), and can stand apart on it: counted from CH₄ and H₂, it puts a C atom 0.67 eV higher, against at most 0.13 on the pure metals without spin.", "method": "Plane-wave PAW DFT. rev-vdW-DF2 made the structures and vibrations, from starts that learned potentials proposed, and r²SCAN+rVV10, optB88-vdW and RPBE are single points on those structures. optB88-vdW is close kin to rev-vdW-DF2, so their agreement shows little, and RPBE has no dispersion, so it binds large fragments too weakly. A star marks what is adsorbed. Each fragment is alone in its cell on a clean face, where a film that grows is crowded and rough. Energies are electronic, with no zero-point energy unless they say so. The slab is Co100, with its lowest 50 atoms held, in a cell of 1.33 nm² by 25 Å, with a dipole correction. Its k-mesh is 2×2 shifted for structures and 2×2 shifted for energies, which are extrapolated from a Gaussian smearing of 0.2 eV. Each energy had a search for lower electronic states. rev-vdW-DF2's also tested for a magnet, and the other methods have spin only where it found one. Free molecules and solids were relaxed in rev-vdW-DF2 too, in cells and meshes of their own, and each method has one cutoff for them and the slab. Atoms count as bonded within 1.22 times the sum of their covalent radii plus 0.1 Å, and hollows of different stacking aren't told apart. Wavenumbers are with the slab held still, so by the reduced mass the stretch of a bond to one of its atoms is too low, by up to about half where that atom is much the lighter.", "search": "The learned potential PET-MAD relaxed 112 starts, which were made by docking it at random sites. It then tried 96 changes to the lowest. Another learned potential relaxed 144 more starts. DFT relaxed 4 of the proposed structures.", "known_errors": ["Against 9 binding energies of H, O and small molecules on Ru, Rh and Ir, derived from measurements, the mean absolute error was 0.33 eV (29% of the mean size) in rev-vdW-DF2, 0.49 (43%) in r²SCAN+rVV10, 0.33 (29%) in optB88-vdW and 0.29 (25%) in RPBE. In rev-vdW-DF2, all of them were too strong. RPBE's error is mostly that of NH₃ and two alkanes, which it binds too weakly or not at all. In rev-vdW-DF2, 7 differences between them of over 0.2 eV (0.61 on average) were 25% off, and 100% had the right sign. So rev-vdW-DF2 missed our pass mark (0.2 eV and 25%, with differences under 50% off and 85% right in sign). Trends between faces are barely tested. No measured case had a halogen, a precursor or a large ligand, or was on Mo or a compound.", "In all 26 whole reactions that were checked against tabulated enthalpies (of metal halides, carbonyls and RuO₄), all four methods put the way from the gaseous precursor to the film too far uphill, by a mean 1.6 to 1.9 eV a molecule (47% to 57% of the mean size). Their spread doesn't show this error, and how it's shared among the steps is unknown.", "A random 75 early fragments were searched again, about three times as hard and from another seed. In rev-vdW-DF2 that found a state over 0.1 eV lower (3% of a mean formation energy) in 6 of them, by at most 0.8 eV. The larger ones among them had had about 50 to 65 starts on PET-MAD, where later ones have 112."], "first_starts_that_became_something_else_on_PET-MAD": {"AlH(iPr-amd)* + H*": 48, "Al(iPr-amd)* + 2 H*": 47, "AlH(CH3CH(CH3)NC(CH2)NCH(CH3)CH3)* + 2 H*": 6, "AlH2(CH3CH(CH3)NC(CH2)NCH(CH3)CH3)* + H*": 3, "others": 1}, "adsorption_energy_eV": {"reaction": "AlH2(iPr-amd)(g) → AlH2(iPr-amd)*", "rev-vdW-DF2": -2.14, "r²SCAN+rVV10": -2.37, "optB88-vdW": -2.15, "RPBE": -0.09, "range": "2.28 eV, 135% of their mean size (0.23 eV without RPBE)", "signs": "agree"}, "formation_energy_eV": {"reaction": "Al(solid) + 8 CH4(g) + 2 NH3(g) → AlH2(iPr-amd)* + 9.5 H2(g)", "rev-vdW-DF2": 4.08, "r²SCAN+rVV10": 4.8, "optB88-vdW": 3.79, "RPBE": 7.85, "range": "4.06 eV, 79% of their mean size (1.01 eV without RPBE)", "signs": "agree"}, "desorption": {"about": "Whole, by detailed balance with an ideal gas, assuming that every collision sticks with no barrier, on 15 sites a nm². It may react sooner. The adsorbate's atoms vibrate harmonically on a rigid slab, with imaginary modes and those under 50 cm⁻¹ raised to that, which understates the entropy of what is loosely bound.", "°C": [200, 300, 400], "rev-vdW-DF2_zero_point_change_on_adsorbing_eV": -0.01, "free_energy_of_adsorption_at_10_Pa_eV": {"rev-vdW-DF2": [-0.63, -0.32, -0.01], "r²SCAN+rVV10": [-0.86, -0.55, -0.23], "optB88-vdW": [-0.63, -0.32, -0.01]}, "log10_rate_constant_per_s": {"rev-vdW-DF2": [-2.9, 1.0, 3.7], "r²SCAN+rVV10": [-5.4, -1.0, 2.0], "optB88-vdW": [-3.0, 0.9, 3.7], "range": [2.5, 2.0, 1.7]}, "unbound_at_this_structure_or_too_weakly_bound_for_a_rate_in": ["RPBE"]}, "in_rev-vdW-DF2": {"bonded": "Al to 3 Co; N to 1 Co; H to 1 Co (×2)", "bonds_to_the_slab_Å": {"Al1–Co(s)": [2.3, 2.37, 2.37], "N18–Co(s)": [2.16], "H29–Co(s)": [1.59], "H30–Co(s)": [1.6]}, "own_bonds_Å": {"C2–C6": 1.51, "Al1–N7": 1.84, "C6–N7": 1.37, "N7–C8": 1.48, "C8–C10": 1.53, "C8–C14": 1.53, "C6–N18": 1.32, "N18–C19": 1.49, "C19–C21": 1.53, "C19–C25": 1.53, "Al1–H29": 1.86, "Al1–H30": 1.82}, "bader_charge_e": 0.43, "bader_charges_e": {"Al1": 2.12, "C2": 0.02, "C6": 0.99, "N7": -1.38, "C8": 0.35, "C10": 0.0, "C14": 0.01, "N18": -1.1, "C19": 0.32, "C21": 0.01, "C25": 0.02}, "work_function_eV": {"clean": 5.22, "with_it": 3.77}, "d_band_centre_of_the_bonded_atoms_when_clean_eV": -1.39, "moment_of_the_cell_μB": {"clean": 165.6, "with_it": 163.88}, "largest_move_of_a_slab_atom_Å": 0.37, "wavenumbers_cm-1": "47 49 60 74 96 107 120 134 147 161 176 180 195 217 229 235 265 289 308 332 372 396 406 420 441 452 485 495 558 585 694 755 770 854 856 871 887 902 914 927 938 986 1006 1021 1093 1111 1113 1140 1156 1161 1216 1247 1295 1314 1330 1346 1349 1355 1368 1371 1413 1416 1423 1425 1429 1441 1445 1446 1447 1461 1472 1493 1526 2647 2919 2921 2925 2935 2937 2961 2981 2986 2994 2999 3008 3010 3011 3012 3015 3149", "poses_and_their_eV_above_it_on_the_structures_mesh": [["Al to 3 Co; N to 1 Co; H to 1 Co (×2)", 0.0], ["Al to 3 Co; N to 2 Co; H to 1 Co (×2)", 0.28], ["Al to 4 Co; C to 1 Co; N to 2 Co; H to 1 Co (×2)", 0.64]], "structure_Å": "Al1 0.00 0.00 1.78; C2 2.54 0.84 4.92; H3 3.17 -0.03 5.16; H4 3.13 1.73 5.10; H5 1.69 0.84 5.63; C6 2.03 0.74 3.50; N7 1.05 -0.21 3.28; C8 0.99 -1.40 4.16; H9 1.10 -1.08 5.21; C10 -0.36 -2.10 4.03; H11 -0.51 -2.52 3.02; H12 -1.20 -1.42 4.25; H13 -0.41 -2.94 4.74; C14 2.13 -2.37 3.81; H15 2.14 -3.22 4.52; H16 3.11 -1.88 3.84; H17 1.99 -2.77 2.80; N18 2.45 1.51 2.51; C19 3.23 2.74 2.84; H20 3.35 3.24 1.85; C21 4.68 2.51 3.30; H22 5.26 3.42 3.10; H23 4.78 2.26 4.36; H24 5.13 1.69 2.71; C25 2.44 3.78 3.64; H26 2.27 3.50 4.69; H27 1.47 3.95 3.16; H28 2.99 4.73 3.63; H29 -0.40 1.80 1.54; H30 -1.64 -0.79 1.67; Co(s) 1.15 -0.85 -0.11; Co(s) -0.18 1.44 0.01; Co(s) -1.42 -0.84 0.08; Co(s) 2.32 1.30 0.37"}, "run_times": ["a search for a fragment's poses with the learned potential PET-MAD (130 atoms): 2,372 s on 16 vCPUs (Intel Xeon).", "relaxations with a learned potential, and not DFT (130 atoms): 46 s on one shared H100.", "rev-vdW-DF2 relaxation of a slab, 5 runs (100 to 130 atoms): 225 to 2,024 s each on 16 vCPUs (AMD EPYC, Intel Xeon).", "rev-vdW-DF2 single point on a slab, with a search for lower electronic states, 3 runs (100 to 130 atoms): 552 to 725 s each on 16 vCPUs (Intel Xeon).", "r²SCAN+rVV10 single point on a slab, with a search for lower electronic states, 2 runs (100 to 130 atoms): 836 to 1,397 s each on 16 vCPUs (Intel Xeon).", "optB88-vdW single point on a slab, with a search for lower electronic states, 2 runs (100 to 130 atoms): 289 to 1,346 s each on 16 vCPUs (AMD EPYC, Intel Xeon).", "RPBE single point on a slab, with a search for lower electronic states, 2 runs (100 to 130 atoms): 297 to 390 s each on 16 vCPUs (AMD EPYC).", "rev-vdW-DF2 force constants of an adsorbate by finite differences in the DFT code, 5 runs (130 atoms): 2,141 to 5,189 s each on 16 vCPUs (AMD EPYC, Intel Xeon)."]}